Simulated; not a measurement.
{"formula": "Ti6Ni2N", "space_group": "C2/m", "property": "plasma frequency and Fermi velocity", "method": {"name": "r²SCAN", "program": "The DFT code and BoltzTraP2 26.3.1", "known_error": "In our tests on 28 metals, its plasma frequencies missed the measured ones by 13% in the median and were mostly too high, most of all in the magnets Fe and FeSn, at 1.7 and 2.6 times the measured."}, "notes": ["BoltzTraP2 interpolated the bands from 1132 irreducible k-points. The sums over the Fermi surface are at 300 K, without spin–orbit coupling. The plasma frequency is Drude's, unscreened. All electrons are taken to have one mean free path λ, which isn't calculated. Correlations that make electrons heavier are left out."], "structure": {"cell": {"a": 10.168, "b": 3.006, "c": 8.252, "beta": 90.92}, "sites": [["Ti", "4i", 0.0634, 0, 0.2425], ["Ti", "4i", 0.3691, 0, 0.0564], ["Ti", "4i", 0.37, 0, 0.446], ["Ni", "4i", 0.2403, 0, 0.7437], ["N", "2a", 0, 0, 0]], "relaxed_in": "r²SCAN", "starting_structure": "a calculated one from the Alexandria database"}, "values": {"plasma_frequency_eV": 2.64, "rms_fermi_velocity_1e5_m_per_s": 2.12, "resistivity_times_mean_free_path_1e-16_ohm_m2": 16.0, "lowest_plasma_frequency_eV": 2.19, "highest_plasma_frequency_eV": 3.03, "resistivity_times_mean_free_path_along_best_axis_1e-16_ohm_m2": 13.6, "resistivity_times_mean_free_path_along_worst_axis_1e-16_ohm_m2": 21.5}, "ground_state": {"method": "r²SCAN", "program": "dft", "energy_above_hull_meV_per_atom": 33, "magnetic_order": "none"}, "notes_on_the_results": {"notes": ["The plasma frequency is 3.03 eV along b, 2.64 at 9° from the normal to the bc plane and 2.19 at 9° from c, with a root mean square of 2.64. On their own k-mesh, these sums have 0.83 states per eV and atom at the Fermi level.", "The resistivity times λ is 13.6 × 10⁻¹⁶ Ω m² along b, 14.8 at 9° from the normal to the bc plane and 21.5 at 9° from c, with a harmonic mean of 16.0."]}, "run_times": {"this_property": ["r²SCAN single point with band energies, 5 runs (9 atoms, 400 k-points): from 12 s (bands at 168 k-points) to 26 s (bands at 1,132 k-points) on 16 vCPUs (AMD EPYC), summing to 86 s.", "BoltzTraP2, band interpolation and Boltzmann transport, 3 runs (9 atoms, 9 bands): from 4 s (168 irreducible k-points) to 7 s (1,132 irreducible k-points) on 4 vCPUs (Intel Xeon), summing to 15 s.", "Together these used 24 vCPU-minutes."]}}